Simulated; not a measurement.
{"formula": "HfNbAl2", "space_group": "P4/mmm", "property": "Bader charges", "method": {"name": "r²SCAN, with Bader's analysis of the density", "program": "our DFT code", "known_error": "In our tests on over 100 crystals, our DFT code's and VASP's mean charges of an element differed by 0.01 e in the median, and by about 0.3 e at most, in perchlorates, where our DFT code's match a calculation with all the electrons."}, "notes": ["A Bader charge is not an oxidation state: in a salt it's usually smaller, and in an alloy it also counts how the atoms share the space.", "Our own script averages the atoms' charges, and gives any maximum of the density on a bond between two like atoms of a non-metal or metalloid to those atoms.", "Electrons between the atoms, as in an electride, count as an atom's unless the density has a maximum there.", "The values leave out spin–orbit coupling."], "structure": {"cell": {"a": 4.11, "c": 4.166}, "sites": [["Hf", "1a", 0, 0, 0], ["Nb", "1c", 0.5, 0.5, 0], ["Al", "2e", 0, 0.5, 0.5]], "relaxed_in": "r²SCAN", "starting_structure": "a calculated one from the Alexandria database"}, "values": {"mean_charges_e": {"Hf": 0.89, "Nb": -0.17, "Al": -0.36}, "mean_basin_volumes_Å3": {"Hf": 16.1, "Nb": 19.9, "Al": 17.2}}, "ground_state": {"method": "r²SCAN", "program": "our DFT code", "energy_above_hull_meV_per_atom": 90, "magnetic_order": "none"}, "run_times": {"this_property": ["Our DFT code, r²SCAN single point with Bader charges (4 atoms, 2,816 k-points): 23 s on 4 vCPUs (AMD EPYC)."]}}